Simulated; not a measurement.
{"formula": "MnFeV4O12", "space_group": "C2", "property": "band gap and magnetic moments under pressure", "method": {"name": "r²SCAN+U (U = 1.7 eV on Mn, 2.5 eV on Fe and 1 eV on V), from cells of slightly less and more volume with the shape and atoms relaxed, at 0 K", "program": "dft", "known_error": "In our tests of r²SCAN on nine mostly stiff crystals without moments, the gap's dE/d ln V was on average 1.0 eV from the measured one and its dE/dP 7 meV per GPa, though a soft crystal's error per GPa can be many times that, and those tests say nothing of a magnet's slopes."}, "notes": ["The remaining notes are on the crystal's structure and ground state.", "In our tests on oxides, the gap in r²SCAN with a U missed measured ones by 0.5 eV on average, and was about as often too wide as too narrow.", "r²SCAN+U can choose the wrong magnetic order, or give one to a crystal that really has none."], "structure": {"cell": {"a": 10.046, "b": 9.096, "c": 5.819, "beta": 110.56}, "sites": [["Mn", "2a", 0, -0.0004, 0], ["Fe", "2b", 0, 0.8239, 0.5], ["V", "4c", 0.2008, 0.5004, 0.4911], ["V", "4c", 0.2025, 0.3221, 0.9941], ["O", "4c", 0.1189, 0.8346, 0.8891], ["O", "4c", 0.1198, 0.9904, 0.399], ["O", "4c", 0.1374, 0.4165, 0.1986], ["O", "4c", 0.1404, 0.4039, 0.6992], ["O", "4c", 0.1437, 0.6714, 0.4689], ["O", "4c", 0.1508, 0.1493, 0.9745]], "relaxed_in": "r²SCAN+U (U = 1.7 eV on Mn, 2.5 eV on Fe and 1 eV on V)", "starting_structure": "a calculated one from the Materials Project"}, "values": {"gap_slope_with_pressure_meV_per_GPa": -37.2, "gap_slope_with_log_volume_eV": 2.14, "least_direct_gap_slope_with_log_volume_eV": 1.39, "log_moment_slope_with_log_volume": -0.07, "hydrostatic_bulk_modulus_GPa": 57.6}, "ground_state": {"method": "r²SCAN+U", "program": "dft", "energy_above_hull_meV_per_atom": 8, "band_gap_eV": 1.27, "magnetic_order": "ferromagnetic"}, "notes_on_the_results": {"notes": ["With 2% less and more volume (steps of 0.02 in ln V), and the shape and atoms relaxed, in the same magnetic order, the pressure changes by +1.19 and −1.11 GPa, which is a bulk modulus of 57.6 GPa. Each 1% of volume changes a by 0.26%, b by 0.45% and c by 0.24%, and the angles too.", "The r²SCAN+U gap changes by −40 meV when squeezed and by +46 meV when stretched, so dE/d ln V is 2.14 eV and dE/dP is −37.2 meV per GPa.", "The least direct gap changes by −25 meV when squeezed and by +31 meV when stretched, so its dE/d ln V is 1.39 eV and its dE/dP is −24.0 meV per GPa.", "The integral of the spin density's size, which is 0.51 μB per atom, changes by +0.14% when squeezed and by −0.14% when stretched, so d ln m/d ln V is −0.07. The net moment doesn't change."]}, "run_times": {"this_property": ["r²SCAN+U relaxation in a fixed cell, 9 runs (18 atoms, 168 k-points, spin-polarised): from 49 s (2 steps) to 2.1 min (6 steps) on 16 vCPUs (AMD EPYC), summing to 13 min.", "r²SCAN+U single point with band energies, 3 runs (18 atoms, 168 k-points, spin-polarised): from 40 s (bands at 64 k-points) to 53 s (bands at 66 k-points) on 16 vCPUs (AMD EPYC), summing to 2.3 min.", "Together these used 4.0 vCPU-hours."]}}